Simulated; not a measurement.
{"formula": "CdGaON", "space_group": "Pca2_1", "property": "piezoelectric response", "method": {"name": "r²SCAN, from the Berry phases and stresses of strained cells, the Born charges and the vibrations at Γ, at 0 K", "program": "dft", "known_error": "In our tests of r²SCAN on three crystals like wurtzite, d₃₃ was 2 to 20% from the measured one, and a soft crystal's coefficients, or those whose electrons' and atoms' parts largely cancel, can be much further off."}, "notes": ["The coefficients are the independent ones of one domain, in Voigt's notation, with x along a and y in the plane of a and b. e is for a held strain, and d for a free crystal. Both change sign in the inverted crystal.", "The remaining notes are on the crystal's structure and ground state.", "The gap of an oxide of Zn, Cd, In or tetravalent Sn in r²SCAN is often half the real one."], "values": {"largest_longitudinal_e_C_per_m2": 1.39, "largest_longitudinal_d_pC_per_N": 9.9, "largest_shear_d_pC_per_N": 13.5, "size_of_hydrostatic_d_pC_per_N": 0.9, "largest_longitudinal_g_mV_m_per_N": 74.2, "largest_thickness_coupling_k2_percent": 6.9, "largest_shear_thickness_coupling_k2_percent": 9.9, "largest_clamped_film_e31f_C_per_m2": 1.32, "largest_harvesting_figure_GPa": 14.4, "e_C_per_m2": {"e15": -0.35, "e24": -0.4, "e31": -0.58, "e32": -0.7, "e33": 1.39}, "d_pC_per_N": {"d15": -6.4, "d24": -8.9, "d31": -3.9, "d32": -5.1, "d33": 9.9}, "elastic_constants_GPa": {"C11": 227, "C12": 123, "C13": 94.2, "C22": 244, "C23": 104, "C33": 232, "C44": 44.6, "C55": 55.3, "C66": 42.8}}, "structure": {"cell": {"a": 5.803, "b": 6.92, "c": 5.347}, "sites": [["Cd", "4a", 0.0711, 0.1448, 0], ["Ga", "4a", 0.0909, 0.6051, 0.0097], ["O", "4a", 0.0479, 0.1516, 0.4268], ["N", "4a", 0.1042, 0.5937, 0.3694]], "relaxed_in": "r²SCAN", "starting_structure": "a calculated one from the Open Quantum Materials Database"}, "ground_state": {"method": "r²SCAN", "program": "dft", "energy_above_hull_meV_per_atom": 51, "magnetic_order": "none"}, "notes_on_the_results": {"notes": ["The longitudinal e is largest in size along c, at +1.39 C/m². Of that, −0.67 comes from the electrons with the atoms held, and +2.06 from the atoms' shifts.", "A plate's most nearly longitudinal thickness vibration has a coupling k² of up to 6.9%, with the plate's normal along c. Along it, the static permittivity with the cell held is 12.8, and the stiffness against stretching is 232 GPa. A shear thickness vibration's k² is up to 9.9%, with the normal along (x, y, z) = (0.00, 0.56, 0.83). Its motion is along (x, y, z) = (0.00, 0.86, −0.51), with an e of 0.86 C/m² in size and a stiffness at zero field of 63.8 GPa. The static permittivity along that normal is 12.0.", "In a film that its substrate holds in the plane, the transverse coefficient e₃₁,f, which is the charge on its faces for a stretch in the plane, is up to 1.32 C/m² in size, with the film's normal along c. With that normal, e₃₁,f is −1.32 C/m² for a stretch along (x, y, z) = (0.00, 1.00, 0.00), against −1.14 for one across that. Of the −1.32, +0.61 comes from the electrons with the atoms held, and −1.93 from the atoms' shifts. The harvesting figure e₃₁,f²/ε is up to 14.4 GPa, with the normal along c, where the film's relative permittivity is 13.7.", "In size, the largest longitudinal d is 9.9 pC/N, along c. The largest voltage coefficient g of a plate with electrodes on its faces, which is d over the free crystal's permittivity, both along its normal, is 74.2 mV m/N, along c. The largest shear coefficient of any cut is 13.5 pC/N in size, with the field along (x, y, z) = (0.00, 0.52, 0.85), and the shear in a plane that contains the field. The hydrostatic coefficient, which is the polarisation that an equal pressure on all sides gives, is 0.9 pC/N in size. For a field along the polar axis, in whichever sense gives the larger result, the least of the three principal strain coefficients is −5.1 pC/N."]}, "run_times": {"this_property": ["r²SCAN DFPT Γ-point phonons, permittivity and Born charges with their ground state (16 atoms, 120 k-points, 1,188-point k-mesh for the density and further k-points of its own for the field's response): 8.2 min on 16 vCPUs (AMD EPYC).", "r²SCAN single point with Berry-phase polarisation, 7 runs (16 atoms, 504 k-points): 16 to 50 s each on 16 vCPUs, summing to 3.5 min.", "Together these used 3.1 vCPU-hours."]}}